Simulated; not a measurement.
{"formula": "KCd(CO3)F", "space_group": "P-6c2", "property": "Seebeck coefficient against doping and temperature", "of": {"carriers": "electrons"}, "method": {"name": "Boltzmann equation at a constant relaxation time, on HSE06's bands with spin–orbit coupling, as our own script fitted them to its levels and r²SCAN's", "program": "The DFT code and BoltzTraP2 26.3.1", "known_error": "In our only tests with gaps over 1 eV in r²SCAN, on three oxides and TiCoSb, whose gaps reach 2.2 eV, it fell short of all 14 measured coefficients, typically by a third. Our checks add no k-points between the lines that a note describes, so a value can occasionally be off by several times what they show, above all where many bands cross near an edge, as in a supercell."}, "notes": ["Each mass is that of one parabolic band with as many electrons and the same conductivity or Seebeck coefficient.", "The values without an axis are for grains of all orientations side by side.", "While one sign of carrier conducts, the coefficient depends on how the relaxation time changes with energy, and not on its length. The second set of values has scattering in proportion to the density of states, which in doped crystals missed measurements by more, nearly always falling short, and sometimes had the wrong sign.", "The highest power factor is sought among the dopings of 10¹⁷ to 10²¹ per cm³ that give the coefficient the carriers' own sign, and leave the Fermi level within 0.5 eV of the gap.", "Doping only moves the Fermi level in the static crystal's bands, which is crude at 10²¹ per cm³. Phonon drag and polarons are left out, and whether the crystal can be so doped or so heated isn't calculated.", "The remaining notes are on the crystal's structure and ground state.", "The gap in r²SCAN is typically 20 to 30% too narrow, by our tests."], "caution": "Some of these results are doubtful; see the notes after them.", "values": {"net_doping_per_cm3": [1e+18, 1e+19, 1e+20, 1e+21], "seebeck_coefficient_microvolt_per_K": {"300 K": [-418, -226, -75, null], "600 K": [-508, -312, -134, null], "900 K": [-561, -364, -177, null]}, "seebeck_coefficient_with_scattering_by_density_of_states_microvolt_per_K": {"300 K": [-374, -185, -51, null], "600 K": [-462, -267, -99, null], "900 K": [-514, -317, -136, null]}, "seebeck_coefficient_by_axis_microvolt_per_K": {"a": {"300 K": [-417, -225, -75, null], "600 K": [-507, -311, -133, null], "900 K": [-560, -363, -176, null]}, "c": {"300 K": [-418, -226, -76, null], "600 K": [-509, -313, -136, null], "900 K": [-563, -366, -180, null]}}, "conductivity_over_relaxation_time_1e18_per_ohm_m_s": {"300 K": [0.05, 0.5, 4.9, null], "600 K": [0.049, 0.49, 4.8, null], "900 K": [0.049, 0.49, 4.8, null]}, "conductivity_over_relaxation_time_by_axis_1e18_per_ohm_m_s": {"a": {"300 K": [0.052, 0.52, 5.1, null], "600 K": [0.051, 0.51, 5.0, null], "900 K": [0.05, 0.5, 4.9, null]}, "c": {"300 K": [0.046, 0.46, 4.6, null], "600 K": [0.046, 0.46, 4.5, null], "900 K": [0.046, 0.45, 4.5, null]}}, "fermi_level_above_the_conduction_band_bottom_eV": {"300 K": [-0.06, 0.01, 0.14, null], "600 K": [-0.17, -0.05, 0.12, null], "900 K": [-0.31, -0.13, 0.09, null]}, "conductivity_mass_in_electron_masses": {"300 K": [0.56, 0.56, 0.57, null], "600 K": [0.57, 0.57, 0.58, null], "900 K": [0.58, 0.58, 0.59, null]}, "seebeck_mass_in_electron_masses": {"300 K": [0.55, 0.55, 0.56, null], "600 K": [0.56, 0.56, 0.56, null], "900 K": [0.56, 0.56, 0.57, null]}, "highest_power_factor_over_relaxation_time_1e10_W_per_m_K2_s": {"300 K": 3.1, "600 K": 8.7, "900 K": 16}, "doping_at_that_power_factor_per_cm3": {"300 K": 4e+19, "600 K": 1e+20, "900 K": 2e+20}, "seebeck_coefficient_at_that_power_factor_microvolt_per_K": {"300 K": -128, "600 K": -132, "900 K": -132}, "gap_of_these_bands_eV": 4.92}, "structure": {"cell": {"a": 5.124, "c": 8.9}, "sites": [["K", "2a", 0, 0, 0], ["Cd", "2d", "1/3", "2/3", 0.25], ["C", "2f", "2/3", "1/3", 0.25], ["O", "6k", 0.3858, 0.1308, 0.25], ["F", "2c", "1/3", "2/3", 0]], "relaxed_in": "r²SCAN", "starting_structure": "a measured one from the Crystallography Open Database"}, "ground_state": {"method": "r²SCAN", "program": "dft", "energy_above_hull_meV_per_atom": 0, "magnetic_order": "none"}, "notes_on_the_results": {"notes": ["The bands are r²SCAN's, corrected by a fit to HSE06's own levels at 38 k-points. Near the edges the fit misses a point that is left out of it by about 1 meV, on average.", "The bands have a gap of 4.92 eV, against a gap of 3.70 eV in r²SCAN with spin–orbit coupling.", "Within 0.3 eV of their bottom, the conduction bands have minima at Γ (one valley).", "The sums count the calculated bands' states within 1.2 eV of the band edges, with BoltzTraP2's limit on the Fermi function's argument (fd._FD_XMAX) set to 60. For the second set, our script finds the mean squared velocity at each energy in bins of 0.005 meV, on up to eight randomly shifted k-meshes.", "BoltzTraP2 interpolated the bands from 176 k-points that symmetry leaves distinct, and misses further points near the edges by about 1 meV. The crystal's lattice planes lie up to 8.9 Å apart, so each k-point near a band edge was put on a line of 20 across the zone, at right angles to those planes. As a check, the sums were repeated with lines of half as many, and with a Fourier series that is smoother from one line to the next, each time with other random shifts. That changes the given tables of Seebeck coefficients and conductivities by 4% or less, with a coefficient's size taken as at least 86 μV/K and at most 500.", "A null Seebeck coefficient at one doping is where the Fermi level would lie over 0.5 eV beyond the gap, which wasn't calculated.", "The remaining notes are on the crystal's structure and ground state.", "Learned potentials relaxed some other structures of this formula and put them higher, and DFT didn't calculate them, so one may still be lower."]}, "run_times": {"this_property": ["r²SCAN+SOC single point with band energies, 3 runs (14 atoms, 75 k-points): from 6 s (bands at 8 k-points) to 20 s (bands at 54 k-points) on 16 vCPUs (AMD EPYC), summing to 39 s.", "Gaussian-process model of a hybrid's correction to the bands, 3 runs: 1 to 2 s each on 4 vCPUs (AMD EPYC), summing to 4 s.", "HSE06+SOC single point with band energies, 2 runs (14 atoms, 32 k-points, light settings): 2.5 min (bands at 12 k-points) and 3.9 min (bands at 18 k-points) on 16 vCPUs (AMD EPYC).", "r²SCAN+SOC single point with band energies, 2 runs (14 atoms, 75 k-points, bands at 67 k-points): 31 to 32 s each on 16 vCPUs (Intel Xeon).", "BoltzTraP2, band interpolation and Boltzmann transport, 3 runs (14 atoms, 12 bands): from 20 s (96 irreducible k-points) to 31 s (176 irreducible k-points) on 4 vCPUs (AMD EPYC), summing to 76 s.", "BoltzTraP2, band interpolation and search for valleys (14 atoms, 12 bands, 48 irreducible k-points): 3 s on 4 vCPUs (AMD EPYC).", "Together these used 2.3 vCPU-hours."]}}